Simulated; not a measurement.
{"material": "amorphous SiO₂/largely crystalline HfO₂ with an oxide layer of 50% Dy and 50% Ge", "family": "dipole layers between amorphous silica and largely crystalline hafnia", "design": {"dopant": "Ge", "codopant": "Dy", "share": 50}, "added_cations_1e14_per_cm2": {"Dy": 3.63, "Ge": 3.63}, "method": "Learned potentials made this structure. NEP89 quenched the two films, and PET-MAD relaxed them, and then, with every mass set to 25 u, melted the middle of the stack at 5000 K, held it at 3200 K for 4.5 ps, cooled it to 1400 K in 9 ps and then to 100 K, and relaxed it. r²SCAN in our DFT code at 500 eV (PAW, Γ point, dipole correction) then relaxed it for up to 12 steps, towards 0.12 eV/Å. Atoms tagged 0 stayed where the potentials put them, and those tagged 2 moved as one body. The undoped stacks' and crystalline oxides' values were calculated beforehand in our DFT code, with the same PAW files. A threshold shift is the vacuum step of a blank, which is the same stack with a layer of HfO₂, less this stack's. The learned potential is poor for open 4f shells, so it melted Y in place of Dy, and only the DFT relaxation tells the two apart. There Dy is trivalent, with its 4f electrons held in the core, so their levels are left out of the gap.", "check_against_measurements": "This method missed its check: for six elements, differences between mean shifts were 0.32 V off, where 0.25 was allowed and predicting no change gives 0.44. That supports a large change's direction, and not its size. The other quantities are unchecked. Measured with Dy alone, in other stacks: about −0.25 V from a 1 nm cap, of which an unknown share reached the interface (Van Elshocht et al., Journal of Vacuum Science and Technology B 27, 209, 2009). No measured shift was compared for Ge.", "limits": "There is no silicon channel, gate metal or fixed charge, and the layer was put at the interface by hand. The potentials have no explicit long-range electrostatics. PET-MAD's energies favour large dipoles more than r²SCAN's do, so it probably exaggerates differences between layers. The slab's free faces can set its gap. The melt's height is fixed by an assumed volume for each oxide, which the added thickness mostly repeats.", "note": "This is one small glass. Its step scatters from glass to glass by 0.6 to 1.2 V, depending on the layer, so only the mean of many is a prediction. A state's shares are as our DFT code divides it among the atoms, and another division would give other shares.", "caution": "Some of these results are doubtful; see the notes after them.", "zero_of_the_shifts": "The blank only adds HfO₂ to HfO₂, which should shift nothing, yet its vacuum step lies 0.26 ± 0.05 V from that of the stack with no layer, for an unknown cause. So the zero of these shifts is unsure by about that much, and those from the blank were mostly more negative than the measured ones. This layer's mean shift is negative from the blank and positive from the stack with no layer, so the calculation doesn't show which way it moves a threshold.", "threshold_shift_of_all_cells_V": {"mean": -0.188, "standard_error": 0.068, "cells": 127, "mean_from_the_stack_with_no_layer": 0.074}, "r2SCAN": {"vacuum_step_hafnia_less_silica_eV": -1.05, "slab_gap_eV": 3.856, "highest_filled_state_shares": {"Si": 0.02, "O": 0.96, "Hf": 0.0, "Dy": 0.02, "Ge": 0.0}, "lowest_empty_state_shares": {"Si": 0.0, "O": 0.44, "Hf": 0.41, "Dy": 0.15, "Ge": 0.0}, "threshold_shift_V": 0.088, "largest_force_left_eV_per_angstrom": 0.075, "dopants": {"Dy": {"effective_coordination_number": 4.83, "oxygen_bond_angstrom": 2.251, "share_of_its_oxygens_on_Si": 0.4, "share_of_its_oxygens_on_Hf": 0.5}, "Ge": {"effective_coordination_number": 3.86, "oxygen_bond_angstrom": 1.749, "share_of_its_oxygens_on_Si": 0.19, "share_of_its_oxygens_on_Hf": 0.62}}, "Si_O_Si_bridges": 41, "oxygens_on_one_Si": 14, "O_O_bonds": 0}, "structure_from_the_learned_potentials": {"cell_angstrom": [10.5, 10.5, 29.0], "elements": "Si O Si O O Si Si O Si O O O O Si O Si O O O O Si O Si O O Si Si Si O O O O Si O O Si O O O Si O O O Si O Si O O O O O O O Si Si O O O O O O O Si Si Si O Si O O Si O O Hf Hf Hf Hf Hf O O O Hf Hf O Hf Hf O O O O O O Hf O O O O O O Hf Hf O Hf O O O O O O Hf O O O Hf O Hf O Hf Hf O O O O O Hf O Hf O O O O O Hf Hf O Hf Hf O O O O O O O O O O Dy O Ge Ge Ge O O Dy O Ge O O O O O Dy O O O Dy", "tags": "1111001010010000000001011110000101010010101000101011001100011111111100112221222221112211211212121111121211121212221211212212121212211221211121221111111111111111111111", "positions_angstrom": [[7.912, 5.192, 8.664], [2.977, 2.129, 11.981], [3.101, 9.561, 13.177], [1.589, 10.149, 12.713], [0.617, 8.298, 5.644], [5.634, 7.336, 8.325], [0.436, 5.162, 16.35], [6.863, 6.361, 8.775], [9.995, 7.916, 11.57], [8.092, 10.269, 7.721], [0.619, 5.64, 5.78], [4.971, 8.018, 9.639], [3.835, 1.949, 5.154], [0.667, 4.243, 6.61], [4.625, 6.351, 7.499], [8.202, 0.136, 6.126], [4.425, 3.103, 7.396], [7.179, 9.641, 5.314], [0.771, 4.534, 8.209], [8.822, 2.155, 8.355], [4.677, 1.736, 8.234], [8.073, 4.544, 10.138], [8.435, 2.931, 6.988], [2.52, 9.032, 9.498], [3.685, 4.045, 13.818], [1.687, 6.236, 11.412], [4.546, 2.141, 11.115], [1.352, 7.004, 6.24], [7.817, 1.752, 6.003], [5.42, 7.312, 5.153], [9.778, 3.491, 6.288], [10.482, 8.816, 10.265], [3.579, 0.453, 5.797], [5.813, 1.421, 11.695], [2.006, 3.444, 6.177], [3.629, 8.358, 10.466], [9.753, 10.49, 5.646], [1.272, 7.04, 7.874], [3.08, 6.921, 11.003], [5.799, 8.831, 5.719], [2.008, 4.742, 11.952], [2.869, 7.014, 5.692], [3.86, 9.379, 11.725], [7.788, 0.97, 8.769], [6.238, 1.427, 8.558], [0.658, 9.84, 6.142], [0.208, 1.891, 12.691], [2.009, 0.063, 5.587], [7.608, 3.327, 14.886], [0.725, 9.852, 7.751], [7.928, 0.589, 10.331], [8.805, 6.893, 11.152], [3.978, 0.544, 7.375], [3.627, 3.347, 6.0], [8.215, 5.36, 11.571], [1.126, 0.69, 10.083], [5.976, 8.555, 7.312], [4.214, 4.76, 5.401], [7.401, 4.099, 7.511], [9.262, 6.032, 8.255], [6.846, 5.814, 12.285], [3.975, 1.74, 9.682], [3.257, 3.836, 12.325], [0.318, 5.99, 8.664], [7.19, 0.439, 11.821], [4.544, 3.762, 11.338], [1.049, 9.696, 9.359], [1.144, 4.252, 15.212], [4.566, 9.791, 5.236], [4.319, 6.324, 5.896], [3.655, 0.092, 14.284], [0.661, 6.042, 10.198], [6.894, 4.418, 22.316], [9.481, 2.665, 23.414], [4.231, 9.667, 23.407], [2.041, 6.321, 19.07], [9.483, 9.664, 23.412], [8.334, 0.918, 23.84], [5.485, 6.166, 21.831], [2.763, 6.167, 22.027], [1.647, 4.418, 22.318], [5.115, 6.95, 16.757], [1.711, 4.532, 20.182], [8.361, 4.97, 18.361], [9.48, 6.164, 23.413], [5.525, 4.42, 23.79], [9.46, 3.938, 19.559], [6.097, 0.206, 15.676], [0.274, 7.92, 23.78], [1.328, 7.901, 20.208], [10.398, 1.457, 15.428], [1.647, 7.918, 22.31], [9.276, 8.684, 12.795], [8.333, 4.418, 23.842], [3.754, 9.372, 19.472], [0.274, 4.413, 23.788], [9.247, 4.64, 12.548], [1.475, 0.972, 20.144], [4.184, 0.575, 16.218], [0.612, 2.922, 19.742], [6.719, 0.863, 20.185], [6.896, 7.913, 22.312], [6.912, 8.087, 20.227], [2.76, 2.67, 22.03], [7.013, 3.309, 17.728], [3.291, 6.187, 16.003], [4.908, 2.565, 15.945], [0.236, 2.66, 21.832], [5.865, 2.54, 19.29], [8.015, 6.164, 22.02], [5.375, 4.975, 16.003], [5.481, 2.676, 21.831], [6.897, 0.918, 22.312], [2.76, 9.668, 22.019], [10.069, 8.302, 16.99], [5.523, 0.919, 23.779], [5.671, 9.706, 19.517], [1.854, 9.736, 19.133], [8.334, 7.91, 23.84], [9.413, 4.666, 16.652], [8.01, 2.669, 22.025], [3.084, 7.921, 23.837], [9.295, 6.87, 18.44], [4.231, 2.669, 23.417], [3.991, 8.747, 16.428], [1.645, 0.917, 22.313], [6.308, 8.788, 17.746], [3.084, 0.916, 23.838], [4.506, 4.0, 19.299], [0.233, 9.669, 21.826], [5.525, 7.918, 23.783], [3.367, 4.103, 15.692], [2.291, 7.947, 15.687], [3.083, 4.421, 23.847], [4.232, 6.168, 23.416], [5.426, 5.694, 19.737], [5.483, 9.663, 21.824], [6.519, 6.076, 18.105], [2.907, 8.109, 13.812], [6.932, 4.393, 20.142], [0.24, 6.163, 21.833], [10.154, 9.492, 18.637], [0.274, 0.913, 23.786], [8.007, 9.665, 22.03], [1.592, 7.922, 17.765], [8.174, 0.876, 13.016], [9.601, 3.285, 14.113], [8.587, 9.222, 15.871], [6.402, 3.49, 16.033], [1.381, 1.131, 11.751], [1.16, 1.467, 16.598], [6.62, 9.454, 12.01], [0.363, 6.712, 15.853], [9.908, 10.38, 14.009], [0.688, 9.218, 15.547], [6.853, 9.251, 16.125], [0.523, 2.352, 17.905], [6.362, 7.75, 15.251], [0.782, 7.212, 12.316], [2.649, 2.18, 16.005], [5.027, 0.994, 18.257], [7.193, 7.758, 13.023], [3.964, 6.644, 18.67], [1.414, 5.079, 17.651], [2.173, 0.146, 17.304], [9.353, 8.254, 20.168]]}, "structure_after_r2SCAN": {"cell_angstrom": [10.5, 10.5, 29.0], "elements": "Si O Si O O Si Si O Si O O O O Si O Si O O O O Si O Si O O Si Si Si O O O O Si O O Si O O O Si O O O Si O Si O O O O O O O Si Si O O O O O O O Si Si Si O Si O O Si O O Hf Hf Hf Hf Hf O O O Hf Hf O Hf Hf O O O O O O Hf O O O O O O Hf Hf O Hf O O O O O O Hf O O O Hf O Hf O Hf Hf O O O O O Hf O Hf O O O O O Hf Hf O Hf Hf O O O O O O O O O O Dy O Ge Ge Ge O O Dy O Ge O O O O O Dy O O O Dy", "tags": "1111001010010000000001011110000101010010101000101011001100011111111100112221222221112211211212121111121211121212221211212212121212211221211121221111111111111111111111", "positions_angstrom": [[7.924, 5.207, 8.642], [3.009, 2.237, 11.958], [3.134, 9.716, 13.079], [1.61, 10.297, 12.645], [0.617, 8.298, 5.644], [5.634, 7.336, 8.325], [0.538, 5.335, 16.214], [6.863, 6.361, 8.775], [10.021, 7.999, 11.548], [8.092, 10.269, 7.721], [0.619, 5.64, 5.78], [4.986, 8.042, 9.628], [3.835, 1.949, 5.154], [0.667, 4.243, 6.61], [4.625, 6.351, 7.499], [8.202, 0.136, 6.126], [4.425, 3.103, 7.396], [7.179, 9.641, 5.314], [0.771, 4.534, 8.209], [8.822, 2.155, 8.355], [4.677, 1.736, 8.234], [8.138, 4.588, 10.118], [8.435, 2.931, 6.988], [2.552, 9.089, 9.425], [3.803, 4.209, 13.716], [1.69, 6.314, 11.383], [4.568, 2.202, 11.083], [1.352, 7.004, 6.24], [7.817, 1.752, 6.003], [5.42, 7.312, 5.153], [9.778, 3.491, 6.288], [10.533, 8.901, 10.264], [3.579, 0.453, 5.797], [5.83, 1.5, 11.689], [2.006, 3.444, 6.177], [3.643, 8.442, 10.424], [9.753, 10.49, 5.646], [1.272, 7.04, 7.874], [3.074, 7.024, 10.988], [5.799, 8.831, 5.719], [2.045, 4.819, 11.894], [2.869, 7.014, 5.692], [3.865, 9.534, 11.618], [7.788, 0.97, 8.769], [6.238, 1.427, 8.558], [0.658, 9.84, 6.142], [0.195, 2.026, 12.577], [2.009, 0.063, 5.587], [7.697, 3.49, 14.735], [0.725, 9.852, 7.751], [7.933, 0.596, 10.325], [8.817, 6.998, 11.105], [3.978, 0.544, 7.375], [3.627, 3.347, 6.0], [8.258, 5.447, 11.524], [1.174, 0.778, 10.014], [5.976, 8.555, 7.312], [4.214, 4.76, 5.401], [7.401, 4.099, 7.511], [9.265, 6.046, 8.21], [6.878, 5.88, 12.217], [3.976, 1.74, 9.679], [3.324, 3.952, 12.248], [0.314, 5.994, 8.651], [7.177, 0.48, 11.805], [4.578, 3.834, 11.222], [1.086, 9.763, 9.341], [1.231, 4.428, 15.065], [4.566, 9.791, 5.236], [4.319, 6.324, 5.896], [3.706, 0.245, 14.174], [0.656, 6.094, 10.181], [7.035, 4.609, 22.178], [9.622, 2.856, 23.277], [4.372, 9.858, 23.269], [2.148, 6.492, 18.926], [9.625, 9.855, 23.274], [8.476, 1.109, 23.702], [5.626, 6.356, 21.694], [2.904, 6.358, 21.889], [1.788, 4.609, 22.18], [5.216, 7.114, 16.646], [1.841, 4.711, 20.041], [8.474, 5.135, 18.226], [9.622, 6.354, 23.276], [5.666, 4.611, 23.653], [9.599, 4.113, 19.403], [6.179, 0.379, 15.551], [0.416, 8.11, 23.643], [1.469, 8.076, 20.079], [10.493, 1.616, 15.32], [1.789, 8.109, 22.173], [9.302, 8.779, 12.76], [8.474, 4.609, 23.704], [3.887, 9.543, 19.349], [0.415, 4.604, 23.65], [9.336, 4.804, 12.499], [1.625, 1.154, 20.014], [4.275, 0.749, 16.1], [0.745, 3.1, 19.61], [6.852, 1.06, 20.053], [7.038, 8.103, 22.174], [7.05, 8.268, 20.091], [2.902, 2.86, 21.893], [7.13, 3.48, 17.584], [3.392, 6.361, 15.886], [5.003, 2.742, 15.835], [0.377, 2.851, 21.694], [5.982, 2.717, 19.154], [8.156, 6.354, 21.883], [5.471, 5.145, 15.884], [5.623, 2.866, 21.693], [7.039, 1.108, 22.175], [2.901, 9.859, 21.881], [10.174, 8.479, 16.881], [5.665, 1.11, 23.642], [5.8, 9.897, 19.401], [1.988, 9.908, 19.023], [8.476, 8.101, 23.702], [9.513, 4.83, 16.498], [8.151, 2.86, 21.888], [3.225, 8.112, 23.7], [9.438, 7.017, 18.336], [4.372, 2.86, 23.279], [4.095, 8.918, 16.296], [1.786, 1.108, 22.175], [6.407, 8.976, 17.633], [3.225, 1.107, 23.7], [4.645, 4.188, 19.173], [0.374, 9.86, 21.689], [5.666, 8.109, 23.646], [3.471, 4.273, 15.59], [2.395, 8.12, 15.583], [3.225, 4.612, 23.71], [4.374, 6.359, 23.279], [5.563, 5.886, 19.607], [5.624, 9.854, 21.686], [6.639, 6.259, 17.968], [2.958, 8.257, 13.695], [7.074, 4.59, 19.999], [0.381, 6.354, 21.696], [10.273, 9.647, 18.539], [0.416, 1.103, 23.648], [8.148, 9.856, 21.892], [1.704, 8.094, 17.645], [8.17, 0.907, 12.986], [9.731, 3.469, 14.076], [8.679, 9.41, 15.793], [6.501, 3.657, 15.891], [1.398, 1.269, 11.672], [1.263, 1.622, 16.476], [6.588, 9.5, 11.974], [0.452, 6.888, 15.742], [9.948, 10.526, 13.921], [0.779, 9.388, 15.448], [6.943, 9.437, 16.016], [0.642, 2.522, 17.778], [6.477, 7.912, 15.166], [0.784, 7.269, 12.304], [2.741, 2.352, 15.877], [5.134, 1.173, 18.14], [7.254, 7.825, 12.976], [4.074, 6.811, 18.559], [1.534, 5.241, 17.501], [2.289, 0.31, 17.188], [9.502, 8.4, 20.065]]}, "notes_on_the_results": {"known_limit": "Where our DFT code holds a lanthanide's 4f shell in the core, it uses pslibrary's PAW files with an added f projector. That projector was set by agreement with VASP, so a repeat in VASP isn't wholly independent. "}, "run_times": ["melt and quench of 2 cells with the learned potential PET-MAD, 64 runs (166 atoms): 1,964 to 5,375 s each on 4 vCPUs (AMD EPYC, Intel Xeon).", "r²SCAN relaxation in our DFT code, 128 runs (166 atoms): 105 to 1,311 s each on 16 vCPUs (AMD EPYC, Intel Xeon).", "HSE06 single point in our DFT code, 4 runs (166 atoms): 472 to 553 s each on 16 vCPUs (AMD EPYC)."]}